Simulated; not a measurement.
{"formula": "La8Co2C", "space_group": "C2/m", "property": "a calculation that gave no result", "of": {"calculation": "the spins' linear response", "settings": {"transition": "Curie", "functional": "r2SCAN"}}, "method": {"name": "the spins' linear response, for the crystal as relaxed in r²SCAN", "program": "dft"}, "notes": ["The remaining notes are on the crystal's structure and ground state.", "r²SCAN puts the magnetic metals Cr, Fe and Co too low in energy beside many of their compounds, so one that has been made can seem unstable, most of all where that element is among its competing phases."], "caution": "The crystal's structure or ground state is in some doubt; see the notes after the results.", "structure": {"cell": {"a": 19.688, "b": 3.765, "c": 8.937, "beta": 91.37}, "sites": [["La", "4i", 0.1041, 0, 0.5414], ["La", "4i", 0.1333, 0, 0.9528], ["La", "4i", 0.2698, 0, 0.6744], ["La", "4i", 0.4834, 0, 0.8021], ["Co", "4i", 0.3435, 0, 0.2932], ["C", "2a", 0, 0, 0]], "relaxed_in": "r²SCAN", "starting_structure": "a calculated one from the Alexandria database"}, "ground_state": {"method": "r²SCAN", "program": "dft", "energy_above_hull_meV_per_atom": 77, "magnetic_order": "ferrimagnetic", "kind_of_order_is_decided_in_this_method": false}, "notes_on_the_results": {"notes": ["The calculation in r²SCAN gave no ordering temperature. The response couldn't be completed, as happens where a moment dies on the finer mesh or the state is unstable, so there are no values.", "The remaining notes are on the crystal's structure and ground state.", "The magnetic order is undecided, since a rougher run with opposed spins, which are slight within the atomic spheres, ended near or below parallel spins and wasn't followed up. DFT often gives a metal weak moments that the real one lacks, so this one's may not be real."]}, "run_times": {"this_calculation": ["r²SCAN single point (11 atoms, 60 k-points, spin-polarised, light settings): 35 s on 4 vCPUs (AMD EPYC).", "r²SCAN single point with exchange couplings, stopped by an error (11 atoms, 270 k-points, spin-polarised): 7.6 min on 16 vCPUs (AMD EPYC).", "Together these used 2.1 vCPU-hours."]}}